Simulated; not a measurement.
{"title": "The residual resistivity of RuAl (CsCl type) with W on sites of Al, 6.1 for each 100 of all its sites, which is 12% of its Al sites", "composition, at.%": {"Ru": 50.0, "Al": 43.9, "W": 6.1}, "the perfect crystal": "RuAl (CsCl type), Pm-3m (221)", "series": ["The residual resistivity of RuAl (CsCl type) with W on sites of Al", "The residual resistivity of RuAl (CsCl type) with defects, about 6 for each 100 of all the crystal's sites", "The residual resistivity of aluminides with W on sites of Al, about 6 for each 100 of all the crystal's sites"], "method": "The Kubo–Greenwood formula, summed by our own script on the levels and velocities of plane-wave PAW DFT in VASP 6.6.1, in r²SCAN, PBEsol and LDA, all on structures that PBEsol relaxed at 400 eV on 2×2×2 k-points. Each method has one self-consistent run on each cell, on 8 other inequivalent k-points, at 400 eV, with a Gaussian smearing of 0.1 eV and the PBE PAW datasets Al, Ru and W. The runs have no spin, and no moments were tried. A periodic cell conducts perfectly by itself, so each one's conductivity, as a mean over directions, was summed with an added scattering rate η of 0.1 to 0.5 eV (a Lorentzian's half width), and fitted to 1/(ρ + aη) + cη. The result is the cells' mean ρ, and the extrapolation is our own. The atoms are at rest, so it leaves out phonons, as well as grain boundaries, surfaces, spin–orbit coupling and localisation beyond the cell.", "structures found by": "Three supercells of different shapes each had 106 Ru and 106 Al sites. In each, 13 random Al atoms were replaced by W. Each cell was shaken and relaxed on the learned potential PET-MAD, and PBEsol then relaxed its atoms and its cell. The disorder is frozen in, and wasn't annealed. We didn't calculate whether the crystal would hold so much, or would hold it in this form, so a real film may instead have other defects, clusters or a second phase.", "our tests": "We compared about 680 of our results with about 3 defects for each 100 sites, in PBEsol, with the dilute limit by another method and program, which they needn't match exactly. In hosts with ample carriers, about 530 defects with no spin gave a median of 0.99 times that limit, with four fifths between 0.78 and 1.22 times, and all between 0.3 and 2.5. Another 70 weak scatterers, whose limit is under 5 µΩ·cm, gave 0.8 to 2.3 times, and 34 that were run with spin 0.2 to 1.9. In semimetals and other hosts with few carriers, 46 gave 0.1 to 3.3 times. That leaves out the cases that we call unresolved and ten whose guests lay in another place, and no larger amount was compared. The functionals share these errors, so their spread is no bound on them.", "lab check": "This method narrowly passed its lab check on crystals. r²SCAN (or PBEsol, for three with moments) was off by a factor of 1.32 on average, where our limit for passing is 1.35, against the measured residual resistivities of 21 crystals with 2 to 26% of vacancies or solutes. It gave 0.6 to 1.3 times the measured value, but 3.5 times for one nitride whose perfect crystal is unstable. It put in the right order all ten pairs that differ only in amount, and whose measured values differ by over 20%. None had interstitials or exchanged atoms, and none was of NiAl, TiN, Ru, Mo, Rh or Ir.", "results": {"r²SCAN": {"the residual resistivity, in µΩ·cm": 31.7, "the same from each cell alone, µΩ·cm": [29.5, 33.2, 32.4], "the same from η of 0.2 to 0.6 eV, µΩ·cm": 33.5, "the same for the perfect crystal, which should give zero, µΩ·cm": 0.2, "states at the Fermi level, per eV and atom": 0.61, "the perfect crystal's states there": 0.78}, "PBEsol": {"the residual resistivity, in µΩ·cm": 32.6, "the same from each cell alone, µΩ·cm": [31.5, 34.6, 31.9], "the same from η of 0.2 to 0.6 eV, µΩ·cm": 34.4, "the same for the perfect crystal, which should give zero, µΩ·cm": 0.2, "states at the Fermi level, per eV and atom": 0.65, "the perfect crystal's states there": 0.81}, "LDA": {"the residual resistivity, in µΩ·cm": 32.9, "the same from each cell alone, µΩ·cm": [31.8, 34.8, 32.1], "the same from η of 0.2 to 0.6 eV, µΩ·cm": 34.7, "the same for the perfect crystal, which should give zero, µΩ·cm": 0.2, "states at the Fermi level, per eV and atom": 0.65, "the perfect crystal's states there": 0.81}}, "the methods' range, as % of their mean": 4, "the resistivity over the number of defects for each 100 of all the sites, µΩ·cm": {"r²SCAN": 5.2, "PBEsol": 5.3, "LDA": 5.4}, "the relaxed cells, in PBEsol": {"density, g/cm³": 9.14, "the perfect crystal's density, g/cm³": 8.06, "swelling over the perfect crystal with as many sites, % by volume (unsure by 0.5 points or more)": 1.4, "the largest principal strain of any cell against the perfect crystal, at equal volumes, % (unsure by up to 2 points)": 0.2, "rms move of the atoms from their sites, Å": 0.03, "shortest and typical distance from an atom of the first element to the nearest of the second, Å": {"W–W": [3.06, 3.85], "W–Al": [2.91, 2.96], "W–Ru": [2.5, 2.54], "Al–Al": [2.9, 2.96], "Al–Ru": [2.54, 2.57], "Ru–Ru": [2.94, 2.97]}}, "the first cell": {"vectors, Å": [[-0.001, -11.959, 5.978], [2.992, -5.98, -11.958], [14.958, 2.991, 2.989]], "atoms, Å": [["Al", 4.46, -10.44, -7.46], ["Al", 4.49, -16.45, -4.47], ["Al", 4.48, -13.45, -4.46], ["Al", 4.49, -13.44, -1.51], ["Al", 4.48, -10.45, -4.47], ["Al", 4.46, -10.45, -1.52], ["Al", 4.48, -10.49, 1.48], ["Al", 4.49, -10.46, 4.5], ["Al", 4.45, -7.5, -7.44], ["Al", 4.47, -7.49, -4.48], ["Al", 4.47, -7.48, -1.52], ["Al", 4.5, -7.47, 4.5], ["Al", 4.45, -4.5, -7.46], ["Al", 4.45, -4.49, -4.49], ["Al", 4.48, -4.5, -1.52], ["Al", 7.49, -10.45, -7.45], ["Al", 4.46, -13.46, 1.5], ["Al", 4.49, -1.48, -1.48], ["Al", 4.5, -1.46, 1.5], ["Al", 7.49, -16.48, -4.46], ["Al", 7.49, -13.45, -1.5], ["Al", 7.48, -10.43, -4.46], ["Al", 7.5, -10.46, -1.51], ["Al", 7.48, -10.45, 1.47], ["Al", 7.49, -10.49, 4.48], ["Al", 7.48, -7.49, -7.47], ["Al", 7.46, -7.5, -4.5], ["Al", 7.5, -7.49, -1.51], ["Al", 7.48, -7.45, 1.48], ["Al", 10.47, -13.44, -4.45], ["Al", 7.5, -4.49, -7.48], ["Al", 7.5, -4.49, -1.5], ["Al", 7.49, -4.49, 1.5], ["Al", 10.5, -10.44, -7.47], ["Al", 7.48, -1.47, -1.5], ["Al", 7.47, -1.49, 1.51], ["Al", 10.52, -7.48, -7.48], ["Al", 10.46, -4.5, -10.44], ["Al", 10.49, -13.45, -1.5], ["Al", 10.48, -10.44, -4.49], ["Al", 10.48, -10.47, 1.47], ["Al", 10.48, -7.48, -4.5], ["Al", 10.48, -7.46, -1.47], ["Al", 10.47, -7.45, 1.49], ["Al", 10.49, -7.44, 4.48], ["Al", 13.48, -13.45, -4.49], ["Al", 10.51, -4.5, -7.48], ["Al", 10.49, -4.5, -4.49], ["Al", 10.48, -4.52, -1.49], ["Al", 10.48, -4.49, 1.48], ["Al", 10.48, -4.47, 4.48], ["Al", 10.49, -1.5, -4.51], ["Al", 10.47, -1.51, 1.51], ["Al", 13.47, -7.48, -7.48], ["Al", 10.47, 1.47, 1.52], ["Al", 13.44, -13.47, -1.5], ["Al", 13.48, -10.43, -4.49], ["Al", 13.48, -10.46, -1.49], ["Al", 13.45, -10.46, 1.49], ["Al", 13.48, -10.47, 4.48], ["Al", 13.49, -7.46, -4.5], ["Al", 13.47, -7.46, -1.49], ["Al", 13.48, -7.44, 1.49], ["Al", 13.44, -7.46, 4.47], ["Al", 13.45, -7.44, 7.48], ["Al", 13.45, -4.5, -7.48], ["Al", 13.47, -4.52, -4.49], ["Al", 13.46, -4.5, -1.5], ["Al", 13.47, -4.48, 1.5], ["Al", 13.45, -4.48, 4.48], ["Al", 16.42, -10.44, -4.47], ["Al", 13.48, -1.52, -4.48], ["Al", 13.49, -1.5, -1.51], ["Al", 13.47, -1.52, 1.5], ["Al", 13.44, -1.5, 4.45], ["Al", 13.46, 1.48, 1.52], ["Al", 16.44, -4.5, -7.49], ["Al", 16.45, -10.45, -1.48], ["Al", 16.45, -10.46, 1.49], ["Al", 1.49, -13.48, 1.5], ["Al", 16.43, -7.48, -4.47], ["Al", 16.43, -7.46, -1.47], ["Al", 1.48, -10.48, -1.53], ["Al", 1.48, -10.48, 4.49], ["Al", 16.44, -4.5, -4.47], ["Al", 16.45, -4.48, -1.49], ["Al", 1.48, -7.47, -1.52], ["Al", 1.48, -7.46, 1.5], ["Al", 16.44, -1.48, -4.44], ["Al", 1.49, -4.47, -4.48], ["Al", 1.48, -4.48, -1.53], ["Al", 1.47, -4.49, 1.49], ["Al", 1.49, -1.49, -1.53], ["Ru", 2.99, -11.95, -8.96], ["Ru", 17.93, -14.94, -2.99], ["Ru", 3.0, -14.95, -5.98], ["Ru", 2.99, -14.97, -3.0], ["Ru", 2.99, -11.95, -5.97], ["Ru", 2.99, -11.97, -2.99], ["Ru", 2.99, -11.95, -0.01], ["Ru", 2.99, -11.94, 3.0], ["Ru", 2.98, -8.97, -8.97], ["Ru", 2.97, -8.99, -5.97], ["Ru", 2.98, -8.97, -2.98], ["Ru", 2.97, -8.97, 0.01], ["Ru", 2.99, -8.96, 3.0], ["Ru", 2.97, -5.99, -8.96], ["Ru", 2.99, -5.98, -5.98], ["Ru", 2.99, -5.98, -2.98], ["Ru", 2.99, -5.97, 0.01], ["Ru", 3.0, -5.97, 2.99], ["Ru", 3.0, -2.98, -5.99], ["Ru", 3.01, -2.98, -2.97], ["Ru", 2.99, -2.99, -0.01], ["Ru", 2.97, 0.0, 0.0], ["Ru", 5.98, -14.95, -5.98], ["Ru", 5.97, -14.97, -2.98], ["Ru", 5.99, -11.95, -5.98], ["Ru", 5.99, -11.96, -2.99], ["Ru", 5.98, -11.95, -0.02], ["Ru", 5.98, -11.95, 2.98], ["Ru", 5.98, -8.98, -8.97], ["Ru", 5.98, -8.98, -5.99], ["Ru", 5.98, -8.96, -2.98], ["Ru", 5.98, -8.97, -0.01], ["Ru", 5.98, -8.96, 3.0], ["Ru", 5.99, -8.97, 5.98], ["Ru", 5.96, -6.0, -8.94], ["Ru", 5.97, -5.98, -5.99], ["Ru", 5.98, -5.98, -2.98], ["Ru", 5.97, -5.98, -0.01], ["Ru", 5.97, -5.97, 2.99], ["Ru", 5.99, -3.0, -5.98], ["Ru", 6.0, -2.99, -3.0], ["Ru", 5.99, -2.99, -0.02], ["Ru", 5.98, -3.0, 2.99], ["Ru", 5.99, 0.01, -0.01], ["Ru", 8.98, -14.94, -2.98], ["Ru", 8.97, -11.96, -5.97], ["Ru", 8.99, -11.95, -2.99], ["Ru", 8.98, -11.96, -0.01], ["Ru", 8.99, -11.96, 2.98], ["Ru", 8.98, -8.97, -5.98], ["Ru", 8.99, -8.96, -2.99], ["Ru", 8.97, -8.97, 0.01], ["Ru", 8.97, -8.98, 2.99], ["Ru", 8.97, -8.97, 5.98], ["Ru", 8.98, -5.99, -8.94], ["Ru", 8.98, -5.99, -5.99], ["Ru", 8.98, -5.98, -3.0], ["Ru", 8.96, -5.98, 0.0], ["Ru", 8.97, -5.98, 2.99], ["Ru", 8.97, -3.0, -5.97], ["Ru", 8.97, -2.99, -3.01], ["Ru", 8.96, -2.98, -0.02], ["Ru", 8.97, -3.0, 2.97], ["Ru", 8.99, 0.01, -0.02], ["Ru", 11.98, -14.94, -3.01], ["Ru", 11.97, -11.96, -5.96], ["Ru", 11.98, -11.95, -3.0], ["Ru", 11.98, -11.96, 0.0], ["Ru", 11.96, -11.96, 2.99], ["Ru", 11.98, -8.98, -5.97], ["Ru", 11.98, -8.95, -2.99], ["Ru", 11.98, -8.96, 0.01], ["Ru", 11.97, -8.97, 2.97], ["Ru", 11.97, -8.98, 5.99], ["Ru", 11.97, -5.99, -8.99], ["Ru", 11.97, -5.99, -5.98], ["Ru", 11.96, -5.99, -2.99], ["Ru", 11.97, -5.98, 0.0], ["Ru", 11.96, -5.98, 2.98], ["Ru", 11.97, -5.98, 5.99], ["Ru", 11.97, -2.99, -5.97], ["Ru", 11.96, -2.99, -2.99], ["Ru", 11.98, -2.99, 0.0], ["Ru", 11.96, -2.99, 2.97], ["Ru", 11.97, -0.01, -0.01], ["Ru", 11.97, 0.0, 2.97], ["Ru", 14.96, -14.95, -3.0], ["Ru", 14.95, -11.95, -2.98], ["Ru", 14.94, -11.96, 0.0], ["Ru", 14.94, -11.95, 2.98], ["Ru", 14.97, -8.96, -5.99], ["Ru", 14.96, -8.97, -2.97], ["Ru", 14.94, -8.98, 0.01], ["Ru", 14.94, -8.97, 2.99], ["Ru", 14.93, -8.96, 5.99], ["Ru", 14.97, -5.97, -5.99], ["Ru", 14.96, -5.98, -2.98], ["Ru", 14.95, -5.97, 0.0], ["Ru", 14.97, -5.98, 3.0], ["Ru", 14.96, -5.97, 5.99], ["Ru", 14.97, -3.0, -5.98], ["Ru", 14.95, -3.0, -3.0], ["Ru", 14.95, -2.99, -0.01], ["Ru", 14.97, -2.99, 2.99], ["Ru", 14.93, 0.01, 0.01], ["Ru", 14.97, 0.01, 2.98], ["W", 4.5, -7.51, 1.45], ["W", 4.51, -4.4, 1.45], ["W", 7.46, -13.48, -4.46], ["W", 7.52, -7.46, 4.51], ["W", 7.46, -4.58, -4.52], ["W", 7.43, -13.43, 1.48], ["W", 10.53, -10.42, -1.51], ["W", 10.52, -10.4, 4.5], ["W", 10.51, -1.55, -1.47], ["W", 16.4, -13.45, -1.46], ["W", 1.46, -10.52, 1.48], ["W", 4.44, -13.42, -7.46], ["W", 4.48, -7.47, -10.46]]}, "run_times": ["relaxations with the learned potential PET-MAD, and not DFT, 4 runs (212 atoms): 18 to 30 s each on 4 vCPUs (AMD EPYC, Intel Xeon).", "PBEsol relaxation, in VASP, 4 runs (212 atoms): 563 to 1,571 s each on 32 vCPUs (AMD EPYC, Intel Xeon).", "r²SCAN single point with optical matrix elements, in VASP, 6 runs (212 atoms): 1,900 to 3,829 s each on 32 vCPUs (AMD EPYC, Intel Xeon).", "PBEsol single point with optical matrix elements, in VASP, 6 runs (212 atoms): 965 to 2,482 s each on 32 vCPUs (AMD EPYC, Intel Xeon).", "LDA single point with optical matrix elements, in VASP, 6 runs (212 atoms): 1,929 to 2,681 s each on 32 vCPUs (AMD EPYC, Intel Xeon)."]}